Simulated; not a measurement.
{"formula": "SrCl2", "space_group": "Fm-3m", "property": "relaxed structure and ground state", "method": {"name": "AM05", "program": "VASP 6.6.1", "in_general": "The crystal is relaxed with density functional theory in VASP, a plane-wave PAW code, using AM05, a GGA functional, with spin. DFT starts from a learned potential's guess (PET-MAD or PET-OMat) where that lies near the starting structure, and from the starting structure too where the guess goes far. A few collinear magnetic orders are tried wherever a moment survives, and the relaxation keeps the starting symmetry unless such an order lowers it. All this is at 0 K, for perfectly ordered crystals, without zero-point energy, spin–orbit coupling, a Hubbard U or long-range dispersion forces. VASP gives the energies, forces and stresses, and our own optimiser moves the atoms and the cell, with the stress corrected for the finite cutoff."}, "values": {"volume_Å3_per_atom": 28.22, "density_g_per_cm3": 3.11, "band_gap_eV": 5.36, "least_direct_gap_eV": 5.5, "magnetic_order": "none"}, "structure": {"cell": {"a": 6.97}, "sites": [["Sr", "4a", 0, 0, 0], ["Cl", "8c", 0.25, 0.25, 0.25]], "relaxed_in": "AM05", "starting_structure": "a measured one from the Crystallography Open Database", "before_relaxation": {"space_group": "Fm-3m", "cell": {"a": 6.971}, "sites": [["Sr", "4a", 0, 0, 0], ["Cl", "8c", 0.25, 0.25, 0.25]]}}, "measured": ["Measured at an unlisted temperature: a = 6.971 Å (Brauer and Müller, Zeitschrift für anorganische und allgemeine Chemie 295, 218, 1958; COD 1541509). The relaxed volume is the same."], "notes_on_the_results": {"notes": ["Relaxed SrCl₂: space group Fm-3m, 3 atoms in the primitive cell, 28.22 Å³ per atom, 3.11 g/cm³", "Neighbours: Sr has 8 Cl at 3.02 Å [SrCl₈ cube]. Cl has 4 Sr at 3.02 Å.", "Elemental Cl couldn't be calculated in AM05, so there is no formation energy.", "Magnetism: no moments survive from a start with parallel spins.", "Band gap (AM05): 5.36 eV, indirect, from X to Γ. The least direct gap is 5.50 eV, at X."]}, "run_times": {"this_calculation": ["VASP, AM05 single point, 2 runs (3 atoms): 14 s (4×4×4 k-mesh, spin-polarised, light settings) and 17 s (6×6×6 k-mesh) on 16 vCPUs (AMD EPYC).", "The learned potential PET-OMat, finite-difference Hessian to precondition DFT's relaxation (3 atoms): 8 s on 4 vCPUs (AMD EPYC).", "VASP, AM05 relaxation (3 atoms, 4×4×4 k-mesh, 3 steps): 24 s on 16 vCPUs (AMD EPYC).", "VASP, AM05 single point with band energies (3 atoms, 5×5×5 k-mesh, bands at 65 k-points): 21 s on 16 vCPUs (Intel Xeon).", "Together these used 21 vCPU-minutes."]}}